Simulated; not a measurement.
{"formula": "Y6Au2Se", "space_group": "P2_1/c", "property": "Mössbauer parameters", "of": {"nucleus": "197Au"}, "method": {"name": "r²SCAN", "program": "dft", "known_error": "Those of linear gold(I) were 11 to 38% too small, and those of square-planar gold(III) up to 1.9 mm/s off, most of all where the measured one is near zero. These runs use the DFT code's usual PAW data, as the ground state did."}, "notes": ["The hyperfine field rests on the calculated magnetic order, leaves out its orbital and dipolar parts, which can be as large, and isn't given as a value. It has hardly been tested at this nucleus, and may be several times off.", "Spin–orbit coupling is left out, which can move the gradients at and beside Au. In our tests it moved some heavy elements' by next to nothing, and Bi's in Bi₂Se₃ by over half.", "The gradients are those of the magnetic state, whose order, uneven filling of the orbitals or slight distortion can give a site a gradient or an asymmetry that the structure's symmetry forbids.", "Where the asymmetry is near 1, the signs and Vzz's axis say little.", "The line was fitted to shifts from −1.47 to +2.45 mm/s, so one outside that range may be further off."], "caution": "The crystal's structure or ground state is in some doubt; see the notes after the results.", "values": {"sites": {"Au": {"isomer_shift_mm_per_s": null, "quadrupole_splitting_mm_per_s": 2.52, "Vzz_1e21_V_per_m2": 21.0, "asymmetry": 0.93, "Vzz_axis": "at 45° to its shortest bond (to Y)", "contact_hyperfine_field_T": null}}}, "structure": {"cell": {"a": 6.623, "b": 7.413, "c": 11.962, "beta": 120.84}, "sites": [["Y", "4e", 0.1066, 0.0399, 0.2593], ["Y", "4e", 0.2425, 0.6658, 0.0685], ["Y", "4e", 0.4085, 0.1968, 0.0699], ["Au", "4e", 0.3252, 0.1121, 0.7645], ["Se", "2a", 0, 0, 0]], "relaxed_in": "r²SCAN", "starting_structure": "a calculated one from the Alexandria database"}, "ground_state": {"method": "r²SCAN", "program": "dft", "energy_above_hull_meV_per_atom": 49, "magnetic_order": "ferromagnetic", "kind_of_order_is_decided_in_this_method": false}, "notes_on_the_results": {"notes": ["The parameters are for atoms at rest. Velocities are for the γ ray of 77.3 keV. The splitting has the sign of eQVzz, for the ground level's tabulated quadrupole moment Q of +547 mb (Stone, IAEA, INDC(NDS)-0833, 2021).", "At Au the isomer shift comes out as +7.09 mm/s.", "At Au the calculation gives a contact hyperfine field of +13.6 T, counted as positive along the crystal's net spin moment.", "By Löwdin's projections in the DFT code, Au's d orbitals hold 9.54 electrons, and dxy + dx²−y² − (dxz + dyz)/2 − dz² is +0.01, with z along the axis of Vzz. These counts move charge from anions to cations, so they compare only between sites with like neighbours, and to about 0.03 electron. A positive imbalance makes Vzz more positive, but uneven p orbitals, which aren't counted, often outweigh it.", "The isomer shift is against a source in Pt, from the density at the nucleus by a straight line that is fitted to the measured shifts of 12 sites. It misses those by nearly a fifth of their range, so the shift isn't given as a value.", "The remaining notes are on the crystal's structure and ground state.", "DFT often gives a metal weak moments that the real one lacks, so this one's may not be real."]}, "run_times": {"this_property": ["r²SCAN single point with electric field gradients (18 atoms, 400 k-points, spin-polarised): 4.1 min on 16 vCPUs (Intel Xeon).", "r²SCAN single point with electric field gradients on a coarser k-mesh as a check (18 atoms, 180 k-points, spin-polarised): 2.1 min on 16 vCPUs (Intel Xeon).", "r²SCAN single point (18 atoms, 180 k-points, spin-polarised): 3.6 min on 16 vCPUs (Intel Xeon).", "Together these used 2.6 vCPU-hours."]}}